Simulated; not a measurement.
{"fragment": "COH", "formula": "CHO", "face": "CoSi₂(111)", "about": "Part of a network of reactions for the thermal atomic layer deposition of CoSi2 on itself. The slab was cut from the crystal at rev-vdW-DF2's lattice (a = 5.349 Å), and is 10.7 Å thick, with its lowest 50% of atoms held and Si outermost. In rev-vdW-DF2 it had the lowest surface energy of 18 endings of 9 low-index faces that aren't polar, each in its smallest cell, at chemical potentials midway between those of the film's equilibria with its two neighbouring solids. In rev-vdW-DF2's tests of this slab with Cl, CO and an adatom, a finer k-mesh than the energies' moved an energy of adsorption by up to 0.02 eV (1.6%), a wider cell (where the site was the same) by 0.01 eV (1.2%), and more held layers by 0.09 eV (7.5%), where the percentages are of those energies' mean size.", "method": "Plane-wave PAW DFT. rev-vdW-DF2 made the structures and vibrations, from starts that learned potentials proposed, and r²SCAN+rVV10, optB88-vdW and RPBE are single points on those structures. optB88-vdW is close kin to rev-vdW-DF2, so their agreement shows little, and RPBE has no dispersion, so it binds large fragments too weakly. A star marks what is adsorbed. Each fragment is alone in its cell on a clean face, where a film that grows is crowded and rough. Energies are electronic, with no zero-point energy unless they say so. The slab is Co36Si72, with its lowest 54 atoms held, in a cell of 1.12 nm² by 27.5 Å, with a dipole correction. Its k-mesh is 2×2 shifted for structures and 3×3 shifted for energies, which are extrapolated from a Gaussian smearing of 0.2 eV. Each energy had a search for lower electronic states. rev-vdW-DF2's also tested for a magnet, and the other methods have spin only where it found one. Free molecules and solids were relaxed in rev-vdW-DF2 too, in cells and meshes of their own, and each method has one cutoff for them and the slab. Atoms count as bonded within 1.22 times the sum of their covalent radii plus 0.1 Å, and hollows of different stacking aren't told apart. Wavenumbers are with the slab held still, so by the reduced mass the stretch of a bond to one of its atoms is too low, by up to about half where that atom is much the lighter.", "search": "The learned potential PET-MAD relaxed 40 starts, which were made by docking it at random sites. It then tried 16 changes to the lowest. Another learned potential relaxed 96 more starts. DFT relaxed 3 of the proposed structures.", "known_errors": ["Against 9 binding energies of H, O and small molecules on Ru, Rh and Ir, derived from measurements, the mean absolute error was 0.33 eV (29% of the mean size) in rev-vdW-DF2, 0.49 (43%) in r²SCAN+rVV10, 0.33 (29%) in optB88-vdW and 0.29 (25%) in RPBE. In rev-vdW-DF2, all of them were too strong. RPBE's error is mostly that of NH₃ and two alkanes, which it binds too weakly or not at all. In rev-vdW-DF2, 7 differences between them of over 0.2 eV (0.61 on average) were 25% off, and 100% had the right sign. So rev-vdW-DF2 missed our pass mark (0.2 eV and 25%, with differences under 50% off and 85% right in sign). Trends between faces are barely tested. No measured case had a halogen, a precursor or a large ligand, or was on Mo or a compound.", "A random 75 early fragments were searched again, about three times as hard and from another seed. In rev-vdW-DF2 that found a state over 0.1 eV lower (3% of a mean formation energy) in 6 of them, by at most 0.8 eV. The larger ones among them had had about 50 to 65 starts on PET-MAD, where later ones have 112."], "formation_energy_eV": {"reaction": "CH4(g) + H2O(g) → COH* + 2.5 H2(g)", "rev-vdW-DF2": 2.23, "r²SCAN+rVV10": 2.33, "optB88-vdW": 2.24, "RPBE": 2.73, "range": "0.50 eV, 21% of their mean size (0.10 eV without RPBE)", "signs": "agree"}, "in_rev-vdW-DF2": {"bonded": "C to 1 Co and 1 Si", "bonds_to_the_slab_Å": {"C1–Co(s)": [1.79], "C1–Si(s)": [1.86]}, "own_bonds_Å": {"C1–O2": 1.31, "O2–H3": 0.98}, "bader_charge_e": -0.68, "bader_charges_e": {"C1": -0.17, "O2": -1.08, "H3": 0.57}, "work_function_eV": {"clean": 5.15, "with_it": 4.75}, "d_band_centre_of_the_bonded_atoms_when_clean_eV": -1.26, "largest_move_of_a_slab_atom_Å": 0.23, "wavenumbers_cm-1": "68 191 397 426 526 572 1203 1349 3447", "poses_and_their_eV_above_it_on_the_structures_mesh": [["C to 1 Co and 1 Si", 0.0], ["C to 1 Co and 1 Si", 0.07]], "structure_Å": "C1 0.00 0.00 1.14; O2 0.00 -0.25 2.42; H3 0.00 -1.22 2.59; Co(s) 0.00 -0.82 -0.46; Si(s) 0.01 1.57 0.14"}, "run_times": ["a search for a fragment's poses with the learned potential PET-MAD (111 atoms): 220 s on 16 vCPUs (AMD EPYC).", "relaxations with a learned potential, and not DFT (111 atoms): 14 s on one shared H100.", "rev-vdW-DF2 relaxation of a slab, 4 runs (108 to 111 atoms): 32 to 114 s each on 16 vCPUs (AMD EPYC, Intel Xeon).", "rev-vdW-DF2 single point on a slab, with a search for lower electronic states, 3 runs (108 to 111 atoms): 19 to 461 s each on 16 vCPUs (AMD EPYC, Intel Xeon).", "r²SCAN+rVV10 single point on a slab, with a search for lower electronic states, 2 runs (108 to 111 atoms): 115 to 248 s each on 16 vCPUs (AMD EPYC).", "optB88-vdW single point on a slab, with a search for lower electronic states, 2 runs (108 to 111 atoms): 45 to 77 s each on 16 vCPUs (AMD EPYC).", "RPBE single point on a slab, with a search for lower electronic states, 2 runs (108 to 111 atoms): 34 to 70 s each on 16 vCPUs (AMD EPYC).", "rev-vdW-DF2 force constants of an adsorbate by finite differences in the DFT code (111 atoms): 405 s on 16 vCPUs (AMD EPYC)."]}